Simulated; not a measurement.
{"property": "adsorption energy", "adsorbate": "O3", "adsorbate_name": "ozone", "adsorbate_formula": "O3", "surface": "bare TiN(100)", "series": ["Adsorption of oxidants on bare TiN(100), changing the oxidant", "Adsorption of O3 on the bare (100) faces of cubic nitrides and carbides, changing the compound", "Adsorption of O3 on the metals, nitrides and oxides that meet in selective deposition, changing the surface"], "definition": "The energy of the slab with one adsorbate, less those of the relaxed clean slab and the free adsorbate, so that a negative one means binding. It has no zero-point, thermal or spin–orbit term.", "method": "Plane-wave PAW DFT, with a dipole correction and Gaussian smearing of 0.2 eV, extrapolated to none. r²SCAN+rVV10 relaxed the slabs at a cutoff of 570 eV with a shifted 2×2 mesh, and their energies are single points with a Γ-centred 3×3 mesh. rev-vdW-DF2 and vdW-DF2 each relaxed the lowest structure and its references again, with no search of its own (so a looser form may be lower in it) and with the slab scaled to its own lattice, at 510 eV (570 for vdW-DF2). The free adsorbate is in a box, at Γ with 0.01 eV of smearing. The DFT code's cutoffs are the middle of a smooth edge, and its single points have its search for lower electronic states. The slab's runs have no spin.", "slab": "The slab was cut from the bulk crystal, with 4 atomic layers. The lowest 2 are held at the bulk's places. Its cell has 52 Ti and 52 N, and one adsorbate on one side, which is 0.86 per nm².", "search": "The learned potential PET-MAD with D3 and another learned potential proposed poses from 208 starts and 24 further moves. DFT took a few steps in 11 trials, and went on to relax 3. The search was for the whole molecule, and didn't look for its reactions, whose products may lie much lower. Starts were put in contact, so a barrier may lie between the gas and a structure here.", "known_errors": "Against 5 measured energies of small molecules on RuO₂, IrO₂ and TiN, r²SCAN+rVV10 failed our check. It missed them by 0.47 eV on average (41% of their mean), mostly binding too strongly. The other methods' errors in the energies were 31% in rev-vdW-DF2, 17% in vdW-DF2 and 36% in RPBE. Against the RPA on its own structures, on Cu, Ru, Mo and TiN, r²SCAN+rVV10 bound molecules more strongly by 0.42 eV on average (44%, in 38 cases), and atoms and radicals by 0.45 eV (12%, in 17). rev-vdW-DF2 did so by 21% and 13%. In 70 random cases, two searches that were at least as thorough as this one differed by over 0.05 eV in five (by up to 1.2 eV, or about 50%), and in a sixth only one of them found a minimum with the molecule whole. So a lower structure is missed in a few per cent or more. In 25 cases, 1.3 to 2 times the area moved the energy by 0.02 eV on average (1%), and 0.19 at most. On ten metallic faces two more held layers moved CO's and O's energies by 0.06 eV on average (2%), and by 0.13 at most. ", "adsorption_energy_eV": {"r²SCAN+rVV10": -4.98, "rev-vdW-DF2": -4.36, "vdW-DF2": null}, "why_null": {"vdW-DF2": "It didn't keep this form in that functional. It is split into 3 × O (bonded to the surface's Ti). Within the adsorbate 2 O–O bonds opened. Within the slab 4 Ti–N bonds opened."}, "agreement": "The 2 functionals agree on the sign. They span 0.62 eV, or 12% of r²SCAN+rVV10's value.", "lower_product_from_another_start": {"about": "So in r²SCAN+rVV10 the whole adsorbate is at best metastable. The barrier to this wasn't calculated and may be high, and other products may lie lower.", "binding": "It is split into 3 × O (bonded to the surface's Ti). Within the adsorbate 2 O–O bonds opened. Within the slab 3 Ti–N bonds opened.", "energy_from_the_same_zero_eV": {"r²SCAN+rVV10": -10.73, "rev-vdW-DF2": -9.51, "vdW-DF2": -11.19}}, "log10_of_the_desorption_rate_per_s": {"about": "Only an estimate, which takes the binding energy for the barrier. Its prefactor of 1e16 per second is assumed, and could be off by two or three powers of ten. Each 0.1 eV of error in the energy is about another, and r²SCAN+rVV10 mostly binds too strongly, so the true rate is probably higher, and may lie outside the range. A reaction may come first.", "150 °C": {"r²SCAN+rVV10": -43, "range_over_the_functionals": [-43, -36]}, "300 °C": {"r²SCAN+rVV10": -28, "range_over_the_functionals": [-28, -22]}}, "in_r²SCAN+rVV10": {"geometry": {"about": "A bond here is a distance within 0.4 Å of the sum of two covalent radii, or 0.3 Å with H.", "binding": "2 of its O are each bonded to 1 Ti of the surface.", "bonds_to_the_surface": {"adsorbate O (which had bonds to 1 O) to surface Ti (which had 5 N among its neighbours)": {"ang": [1.88, 1.88], "bond_index_ICOBI": [0.86, 0.85]}}, "height_of_its_lowest_O_over_the_outermost_N_and_Ti_ang": 2.05, "its_most_changed_bonds_free_and_adsorbed_ang": {"O–O": [[1.257, 1.429], [1.257, 1.428]]}, "largest_move_in_the_slab_but_for_H_ang": {"Ti": 0.28}, "shortest_distance_to_its_periodic_images_ang": 8.89}, "parts_of_the_energy_eV": {"straining_the_slab": 1.17, "straining_the_adsorbate": 1.15, "joining_the_two_in_those_shapes": -7.3}, "rVV10's_term_within_the_whole_eV": -0.18, "bader_charges_e": {"net_on_the_adsorbate's_atoms": -1.21, "at_its_closest_bonds_before_and_after": {"adsorbate O (which had bonds to 1 O)": [-0.12, -0.59], "surface Ti (which had 5 N among its neighbours)": [1.84, 2.0]}}, "dipole_of_the_free_adsorbate_debye": 0.65, "work_function_clean_and_covered_eV": [2.78, 3.84], "d_band_centre_of_the_clean_site_from_the_fermi_level_eV": {"Ti": 0.83}, "vibrations": {"about": "Harmonic and unscaled. The slab is fixed but for atoms bonded to the adsorbate (unless 6.5 or more times as heavy as their partner), so some modes are partly the slab's. The zero-point change is with all of it fixed. The adsorbed list has only modes with over 12% of their kinetic energy on the adsorbate. Modes against the surface are rough, and those under 100 cm⁻¹ aren't listed.", "free_per_cm": [1244, 1152, 749], "adsorbed_per_cm": [903, 561, 518, 505, 478, 259, 257, 204, 201, 170, 166, 123], "change_of_zero_point_energy_on_adsorption_eV": 0.02}, "other_relaxed_structures": [{"binding": "3 of its O are each bonded to 1 Ti of the surface.", "closest_bonds": ["adsorbate O (which had bonds to 1 O) to surface Ti (which had 5 N among its neighbours), 1.92 Å", "adsorbate O (which had bonds to 1 O) to surface Ti (which had 5 N among its neighbours), 1.97 Å"], "energy_from_the_same_zero_eV": -4.81}], "structure": {"about": "In Å, from the slab's nearest atom, with z along the outward normal.", "cell_ang": [[10.77, 0.0, 0.0], [0.0, 10.77, 0.0], [0.0, 0.0, 23.0]], "adsorbate": ["O 2.25 -1.43 1.86", "O 1.53 -0.37 2.49", "O 0.27 -0.11 1.86"], "nearest_atoms_of_the_slab": ["Ti 0.00 0.00 0.00", "Ti 2.46 -1.64 0.00", "N 2.08 0.45 -0.21", "N 0.38 -2.09 -0.22", "N 4.55 -1.23 -0.16", "N -0.43 2.09 -0.16", "N -2.09 -0.41 -0.14", "N 2.88 -3.73 -0.14", "Ti 4.14 0.84 -0.28", "Ti 1.64 2.50 -0.28", "Ti -1.68 -2.48 -0.28", "Ti 0.81 -4.14 -0.28"]}}, "as_the_other_functionals_relaxed_it": {"rev-vdW-DF2": {"lattice_longer_by_percent": 0.1, "bond_from_its_O_to_Ti_ang": 1.89}}, "orbital_levels_from_the_vacuum_eV": {"about": "An empty level within 1.2 eV of the vacuum is left out.", "r²SCAN+rVV10": {"free_adsorbate": {"highest_filled": -8.2, "lowest_empty": -6.0}}}, "runs_below": "They are those on the slab with its adsorbate, and any that ran out of memory. The references' had like inputs, and are left out with their warnings. The first steps were stopped after six on purpose, which the DFT code can call a failure.", "run_times": ["relaxations with a learned potential, and not DFT (107 atoms): 34 s on one shared H100.", "search for poses with the learned potential PET-MAD-S 1.6.0 and D3 (107 atoms): 670 s on 16 vCPUs (AMD EPYC).", "r²SCAN+rVV10 first steps from several poses in the DFT code, 4 runs (107 atoms): 217 to 1,077 s each on 8 vCPUs (AMD EPYC).", "r²SCAN+rVV10 relaxation, 2 runs (107 atoms): 144 to 163 s each on 8 vCPUs (AMD EPYC).", "r²SCAN+rVV10 forces at displaced structures, for vibrations, in the DFT code (107 atoms): 2,024 s on 8 vCPUs (AMD EPYC).", "run in the DFT code that needed more memory: 557 s on 8 vCPUs (AMD EPYC).", "r²SCAN+rVV10 single point (107 atoms): 400 s on 16 vCPUs (AMD EPYC).", "r²SCAN+rVV10 single point, 2 runs (107 atoms): 487 to 519 s each on 8 vCPUs (AMD EPYC).", "rev-vdW-DF2 relaxation, 2 runs (107 atoms): 141 to 195 s each on 8 vCPUs (AMD EPYC).", "rev-vdW-DF2 single point, 2 runs (107 atoms): 111 to 158 s each on 8 vCPUs (AMD EPYC).", "vdW-DF2 relaxation, 2 runs (107 atoms): 235 to 1,255 s each on 8 vCPUs (AMD EPYC).", "vdW-DF2 single point, 2 runs (107 atoms): 148 to 157 s each on 8 vCPUs (AMD EPYC)."]}